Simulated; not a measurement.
{"formula": "EuIrAgH6", "space_group": "F-43m", "property": "magnetic ground state among collinear orders", "method": {"name": "r²SCAN", "program": "dft", "known_error": "On compounds whose moments are Eu's in our tests, it told rightly whether a magnet has a net moment or is an antiferromagnet in 40 of 65, gave a net moment to 25 of the 51 antiferromagnets, and gave moments to all 6 that have no magnetic order. Its competing phases and elements may have used any of our builds. Put on one zero, their energies agreed within 0.13 meV per atom in nine of ten, but about one magnetic run in fifty ended in another state."}, "notes": ["The moments are spins alone, and a site's is that within a sphere whose radius is about 0.4 of its atom's shortest bond.", "The values with spin–orbit coupling rest on a further run, with no atom moved and the spins started along c. All the others leave it out.", "r²SCAN can make the volume of a compound of divalent Eu 5% too small.", "r²SCAN puts europium's filled 4f states too high, so the real gap may be much wider than r²SCAN's.", "With spin–orbit coupling a gap in r²SCAN is usually too narrow, so it needn't be nearer the real one than the gap without."], "caution": "Some of these results are doubtful; see the notes after them.", "values": {"magnetic_order": "ferromagnetic", "kind_of_order_is_decided_in_this_method": true, "net_moment_μB_per_formula_unit": 7.0, "magnetisation_T": 0.87, "site_moments_μB": {"Eu": 6.7}, "with_spin_orbit": {"sizes_of_spin_moments_μB": {"Eu": 6.67}, "net_spin_moment_μB_per_formula_unit": 6.98}, "without_it_on_the_same_k_points": {"sizes_of_spin_moments_μB": {"Eu": 6.7}, "net_spin_moment_μB_per_formula_unit": 7.0}, "list_of_orders": [{"order": "parallel spins", "energy_meV_per_magnetic_atom": 0}, {"order": "spins opposed in half of the Eu–Eu pairs at 5.10 Å and all at 7.22 Å", "energy_meV_per_magnetic_atom": 2.3}, {"order": "spins opposed in 2/3 of the Eu–Eu pairs at 5.10 Å and 1/3 at 7.22 Å", "energy_meV_per_magnetic_atom": 3.1}, {"order": "spins opposed in 2/3 of the Eu–Eu pairs at 5.10 Å and none at 7.22 Å", "energy_meV_per_magnetic_atom": 3.1}]}, "structure": {"cell": {"a": 7.217}, "sites": [["Eu", "4a", 0, 0, 0], ["Ir", "4c", 0.25, 0.25, 0.25], ["Ag", "4b", 0.5, 0.5, 0.5], ["H", "24g", 0.018, 0.25, 0.25]], "relaxed_in": "r²SCAN", "starting_structure": "a calculated one, made by putting other elements into a structure from the Materials Project or the Crystallography Open Database and relaxing it with the learned potential PET-OMat"}, "ground_state": {"method": "r²SCAN", "program": "dft", "energy_above_hull_meV_per_atom": 0}, "notes_on_the_results": {"notes": ["By their coarse meshes of k-points, the list's energies can be several meV off.", "This is the lowest state found from four collinear starts. The list's distances and energies, per Eu, are from rougher runs with fewer k-points, on the structure relaxed from parallel spins. With the full k-points, and relaxed only where that promised a gain, the best other state lies 2.3 meV per Eu higher."]}}